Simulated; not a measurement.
{"formula": "CsK2YbCr2O8", "space_group": "Cm", "property": "magnetic ground state among collinear orders", "method": {"name": "r²SCAN+U (U = 1 eV on Cr)", "program": "dft", "known_error": "On oxides and halides with a U in our tests, it told rightly whether a magnet has a net moment or is an antiferromagnet in 158 of 184, missed measured ordered moments by 0.3 μB on average, and gave an order to 10 of 11 that really have none."}, "notes": ["The moments are spins alone, and a site's is that within a sphere whose radius is about 0.4 of its atom's shortest bond.", "A label such as Cr1 counts that element's sites, in the structure's order.", "The values with spin–orbit coupling rest on a further run, with no atom moved and the spins started along c. All the others leave it out.", "The polarisation is averaged over about 0.1 eV.", "r²SCAN binds trivalent Yb too weakly, by about 0.6 eV for each Yb atom beyond its usual error, and divalent YbCl₂ by 0.4, in our tests against measurement. It also puts Yb's filled 4f levels too high, which narrows the gap of a compound of divalent Yb or closes it.", "With a U, an order of the d orbitals can distort a crystal far more than it really does."], "caution": "Some of these results are doubtful; see the notes after them.", "structure": {"cell": {"a": 10.212, "b": 5.9, "c": 7.743, "beta": 90.01}, "sites": [["Cs", "2a", 0, 0, 0], ["K", "2a", 0.3294, 0, 0.3093], ["K", "2a", 0.6627, 0, 0.6904], ["Yb", "2a", 0.9962, 0, 0.4998], ["Cr", "2a", 0.3293, 0, 0.7479], ["Cr", "2a", 0.6623, 0, 0.2518], ["O", "2a", 0.173, 0, 0.6652], ["O", "2a", 0.3185, 0, 0.9585], ["O", "2a", 0.6515, 0, 0.0412], ["O", "2a", 0.8174, 0, 0.3325], ["O", "4b", 0.0846, 0.2652, 0.3329], ["O", "4b", 0.4077, 0.2329, 0.6677]], "relaxed_in": "r²SCAN+U (U = 1 eV on Cr)", "starting_structure": "a calculated one from the Open Quantum Materials Database"}, "values": {"magnetic_order": "ferrimagnetic", "kind_of_order_is_decided_in_this_method": false, "net_moment_μB_per_formula_unit": 1.0, "magnetisation_T": 0.05, "site_moments_μB": {"Yb": -0.72, "Cr1": 0.68, "Cr2": 0.69, "O2": -0.03, "O3": -0.03, "O4": -0.03}, "spin_polarisation_at_fermi_level_percent": 100, "whole_band_gap_of_the_insulating_spin_eV": 2.76, "with_spin_orbit": {"sizes_of_spin_moments_μB": {"Yb": 0.64, "Cr": 0.69}, "net_spin_moment_μB_per_formula_unit": 1.1}, "without_it_on_the_same_k_points": {"sizes_of_spin_moments_μB": {"Yb": 0.72, "Cr": 0.69}, "net_spin_moment_μB_per_formula_unit": 1.0}, "list_of_orders": [{"order": "the ground state's order (spins opposed in none of the Cr1–Cr2 pairs at 5.13 Å, none at 5.18 Å and all of the Cr1–Yb pairs at 3.91 Å)", "energy_meV_per_magnetic_atom": 0}, {"order": "spins opposed in none of the Cr1–Cr2 pairs at 5.13 Å, all at 5.18 Å and all of the Cr1–Yb pairs at 3.91 Å", "energy_meV_per_magnetic_atom": 0.7}, {"order": "spins opposed in 1/3 of the Cr1–Cr2 pairs at 5.13 Å, 1/3 at 5.18 Å and 2/3 of the Cr1–Yb pairs at 3.91 Å", "energy_meV_per_magnetic_atom": 7.8}, {"order": "spins opposed in all of the Cr1–Cr2 pairs at 5.13 Å, all at 5.18 Å and none of the Cr1–Yb pairs at 3.91 Å", "energy_meV_per_magnetic_atom": 22}]}, "ground_state": {"method": "r²SCAN+U", "program": "dft", "energy_above_hull_meV_per_atom": 54}, "notes_on_the_results": {"notes": ["By their coarse meshes of k-points, the list's energies can be several meV off.", "The crystal's relaxation began in space group P-3m1 with 14 atoms in the primitive cell, and didn't keep that symmetry.", "The magnetic order is undecided, since the lowest states are too close to rank with confidence. One of them has opposed spins and no net moment, and the values are for another. Spins are opposed in all of the Cr1–Yb pairs at 3.91 Å and in all of the Cr2–Yb pairs at 3.91 Å.", "This is the lowest state found from 31 collinear starts. The list's distances and energies, per Yb or Cr atom, are from rougher runs with fewer k-points, on the structure relaxed from parallel spins. Some spins of a parallel start turned over by themselves, so there is no relaxed parallel state to compare with. The list leaves out further states, from +7.8 up.", "The electrons with a U may settle in several states, and this is the lowest that a search found in this cell. The orbitals with a U have less symmetry than the starting structure, and the atoms were free to follow.", "It is a half-metal, with its gap in the minority spin.", "The crystal comes out as a metal with its U, which suits insulators: a U favours moments, and an order of charges or orbitals that would open a gap can be missed."]}}